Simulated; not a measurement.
{"formula": "Sr2AgGa3Al4", "space_group": "P-4m2", "property": "electric field gradients and quadrupole couplings", "method": {"name": "r²SCAN", "program": "dft", "known_error": "In our tests on 74 crystals, 83 quadrupole couplings of various elements lay typically 10% from the measured ones, and within 25% four times in five, though small ones can be far off."}, "notes": ["The gradients are for atoms at rest. Vzz is the tensor's principal value of largest size. A coupling is the size of eQVzz/h, for the isotope's tabulated quadrupole moment Q (Stone, IAEA, INDC(NDS)-0833, 2021). A site's number counts its element's sites in the structure's order."], "caution": "Some of these results are doubtful; see the notes after them.", "values": {"sites": {"Sr": {"Vzz_1e21_V_per_m2": -1.97, "asymmetry": 0.74, "isotope": "87Sr", "quadrupole_coupling_size_MHz": 14.6, "highest_NQR_line_MHz": 2.31}, "Ag": {"Vzz_1e21_V_per_m2": -6.6, "asymmetry": 0.0}, "Ga1": {"Vzz_1e21_V_per_m2": -5.43, "asymmetry": 0.0, "isotope": "69Ga", "quadrupole_coupling_size_MHz": 22.5, "highest_NQR_line_MHz": 11.2}, "Ga2": {"Vzz_1e21_V_per_m2": -2.14, "asymmetry": 0.19, "isotope": "69Ga", "quadrupole_coupling_size_MHz": 8.84, "highest_NQR_line_MHz": 4.45}, "Al1": {"Vzz_1e21_V_per_m2": -1.46, "asymmetry": 0.0, "Vzz_axis": "along c", "isotope": "27Al", "quadrupole_coupling_size_MHz": 5.17, "highest_NQR_line_MHz": 1.55}, "Al2": {"Vzz_1e21_V_per_m2": -1.68, "asymmetry": 0.0, "Vzz_axis": "along c", "isotope": "27Al", "quadrupole_coupling_size_MHz": 5.96, "highest_NQR_line_MHz": 1.79}, "Al3": {"Vzz_1e21_V_per_m2": 0.3, "asymmetry": 0.83, "Vzz_axis": "at right angles to c", "isotope": "27Al", "quadrupole_coupling_size_MHz": 1.07, "highest_NQR_line_MHz": 0.291}}}, "structure": {"cell": {"a": 4.36, "c": 11.153}, "sites": [["Sr", "2g", 0, 0.5, 0.2492], ["Ag", "1a", 0, 0, 0], ["Ga", "1b", 0.5, 0.5, 0], ["Ga", "2g", 0, 0.5, 0.6369], ["Al", "1c", 0.5, 0.5, 0.5], ["Al", "1d", 0, 0, 0.5], ["Al", "2g", 0, 0.5, 0.8689]], "relaxed_in": "r²SCAN", "starting_structure": "a calculated one from the Alexandria database"}, "ground_state": {"method": "r²SCAN", "program": "dft", "energy_above_hull_meV_per_atom": 21, "magnetic_order": "none"}, "notes_on_the_results": {"notes": ["By Löwdin's projections, Al1's p orbital along the axis of Vzz holds 0.73 electrons, and the two across it 0.62 each on average; Al2's p orbital along the axis of Vzz holds 0.74 electrons, and the two across it 0.61 each on average; Al3's p orbital along the axis of Vzz holds 0.70 electrons, and the two across it 0.78 each on average. These counts move charge from anions to cations, so they compare only between sites with like neighbours, and to about 0.03 electron. In our tests an imbalance of under 0.2 electron followed the gradient poorly.", "At Sr, Ag, Ga1 and Ga2, a coarser mesh of k-points may change the gradient by up to a quarter, or by 0.04 × 10²¹ V/m² where it is small.", "Where the asymmetry is near 1, Vzz's sign and axis say little."]}, "run_times": {"this_property": ["r²SCAN single point with electric field gradients (10 atoms, 1,960 k-points): 20 s on 16 vCPUs (AMD EPYC).", "r²SCAN single point with electric field gradients (10 atoms, 864 k-points): 37 s on 4 vCPUs (AMD EPYC).", "r²SCAN single point (10 atoms, 384 k-points): 28 s on 4 vCPUs (AMD EPYC).", "Together these used 9.7 vCPU-minutes."]}}